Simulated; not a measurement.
{"material": "amorphous SiO₂/largely crystalline HfO₂ with an oxide layer of 75% Zr and 25% Al", "family": "dipole layers between amorphous silica and largely crystalline hafnia", "design": {"dopant": "Zr", "codopant": "Al", "share": 25}, "added_cations_1e14_per_cm2": {"Al": 1.81, "Zr": 5.44}, "method": "Learned potentials made this structure. NEP89 quenched the two films, and PET-MAD relaxed them, and then, with every mass set to 25 u, melted the middle of the stack at 5000 K, held it at 3200 K for 4.5 ps, cooled it to 1400 K in 9 ps and then to 100 K, and relaxed it. r²SCAN at 500 eV (PAW, Γ point, dipole correction) then relaxed it for up to 12 steps, towards 0.12 eV/Å. Atoms tagged 0 stayed where the potentials put them, and those tagged 2 moved as one body. The undoped stacks' and crystalline oxides' values were calculated beforehand in the DFT code, with the same PAW files. A threshold shift is the vacuum step of a blank, which is the same stack with a layer of HfO₂, less this stack's.", "check_against_measurements": "This method missed its check: for six elements, differences between mean shifts were 0.32 V off, where 0.25 was allowed and predicting no change gives 0.44. That supports a large change's direction, and not its size. The other quantities are unchecked. Measured with Al alone, in other stacks: +40 mV for each 10¹⁴/cm² (Suarez-Segovia et al., IEEE Electron Device Letters), and +0.12 V for 0.56 nm of its oxide (Zheng et al., IEEE Transactions on Electron Devices, 2022). No measured shift was compared for Zr.", "limits": "There is no silicon channel, gate metal or fixed charge, and the layer was put at the interface by hand. The potentials have no explicit long-range electrostatics. PET-MAD's energies favour large dipoles more than r²SCAN's do, so it probably exaggerates differences between layers. The slab's free faces can set its gap. The melt's height is fixed by an assumed volume for each oxide, which the added thickness mostly repeats.", "note": "This is one small glass. Its step scatters from glass to glass by 0.6 to 1.2 V, depending on the layer, so only the mean of many is a prediction. A state's shares are as the DFT code divides it among the atoms, and another division would give other shares.", "zero_of_the_shifts": "The blank only adds HfO₂ to HfO₂, which should shift nothing, yet its vacuum step lies 0.26 ± 0.05 V from that of the stack with no layer, for an unknown cause. So the zero of these shifts is unsure by about that much, and those from the blank were mostly more negative than the measured ones. This layer's mean shift is negative from the blank and positive from the stack with no layer, so the calculation doesn't show which way it moves a threshold.", "threshold_shift_of_all_cells_V": {"mean": -0.049, "standard_error": 0.066, "cells": 128, "mean_from_the_stack_with_no_layer": 0.216}, "r2SCAN": {"vacuum_step_hafnia_less_silica_eV": -1.649, "slab_gap_eV": 4.087, "highest_filled_state_shares": {"O": 0.95, "Si": 0.01, "Hf": 0.01, "Zr": 0.03, "Al": 0.0}, "lowest_empty_state_shares": {"O": 0.39, "Si": 0.0, "Hf": 0.6, "Zr": 0.0, "Al": 0.0}, "threshold_shift_V": -0.028, "largest_force_left_eV_per_angstrom": 0.609, "dopants": {"Al": {"effective_coordination_number": 3.98, "oxygen_bond_angstrom": 1.794, "share_of_its_oxygens_on_Si": 0.33, "share_of_its_oxygens_on_Hf": 0.56}, "Zr": {"effective_coordination_number": 5.19, "oxygen_bond_angstrom": 2.08, "share_of_its_oxygens_on_Si": 0.44, "share_of_its_oxygens_on_Hf": 0.52}}, "Si_O_Si_bridges": 39, "oxygens_on_one_Si": 18, "O_O_bonds": 0}, "structure_from_the_learned_potentials": {"cell_angstrom": [10.5, 10.5, 29.0], "elements": "O O O O Si O O Si Si Si O O Si O O O O Si Si O O O O O Si Si O Si O O O O O Si Si Si O Si Si Si Si O O O O O O Si O O O O O O O O O O Si Si Si O O Si O O Si O O O Si O O O Hf O O Hf O O O Hf O O Hf O Hf Hf O O O O Hf Hf Hf O O O Hf Hf O O O O O O O Hf Hf Hf Hf O O Hf Hf O O O O Hf O O Hf Hf O Hf O Hf O O O Hf O O O O O O Hf O O O O O Zr O O O Zr Al O Zr O O O O Zr Zr O O O Zr O O Al O O", "tags": "01001011111001110110111010011010100000000111001001101010000100000110111021211212122221222112111221122222221111111222111112112112121212122222121111111111111111111111111", "positions_angstrom": [[6.782, 2.084, 7.422], [0.554, 6.06, 10.543], [2.41, 1.189, 8.22], [6.141, 0.869, 5.183], [0.778, 8.042, 16.676], [6.708, 7.78, 6.451], [6.824, 7.798, 10.136], [10.354, 2.083, 10.932], [10.055, 5.081, 9.717], [4.428, 1.462, 15.73], [2.976, 3.918, 12.736], [4.824, 8.987, 5.304], [7.979, 6.825, 6.869], [4.878, 2.209, 11.9], [5.056, 5.965, 9.76], [0.786, 2.971, 14.779], [10.348, 5.186, 8.105], [2.309, 0.615, 9.688], [8.298, 7.307, 9.754], [9.706, 1.882, 7.825], [1.348, 1.503, 10.605], [8.493, 2.42, 17.75], [8.56, 5.702, 10.012], [5.014, 4.557, 7.62], [5.15, 0.926, 10.997], [10.426, 5.354, 6.489], [1.465, 5.712, 6.037], [9.878, 2.752, 13.923], [1.984, 9.521, 9.364], [2.702, 5.34, 8.315], [10.17, 3.566, 10.306], [10.083, 3.88, 5.933], [0.756, 9.392, 17.607], [9.359, 0.531, 8.659], [7.016, 2.098, 5.81], [4.957, 0.007, 5.911], [5.346, 5.989, 5.361], [6.513, 0.741, 8.28], [1.21, 9.049, 7.943], [5.143, 7.518, 5.971], [9.977, 2.309, 6.279], [9.453, 8.176, 10.469], [1.347, 8.331, 11.632], [10.086, 1.966, 12.526], [9.336, 6.486, 5.994], [7.905, 10.429, 8.298], [3.628, 0.338, 10.591], [2.366, 6.455, 7.188], [0.948, 1.643, 5.944], [5.787, 1.424, 16.769], [5.934, 1.29, 9.655], [7.331, 5.355, 7.058], [4.13, 5.891, 14.971], [8.602, 1.874, 5.47], [3.9, 3.825, 10.157], [1.222, 7.476, 7.733], [6.362, 3.542, 5.41], [3.753, 7.246, 6.834], [2.174, 0.802, 6.624], [5.362, 7.303, 10.618], [5.979, 4.816, 6.339], [10.334, 9.829, 8.218], [5.356, 10.391, 7.509], [4.13, 4.898, 8.936], [1.809, 9.721, 6.596], [4.115, 8.221, 10.31], [4.263, 3.706, 11.789], [3.577, 0.885, 5.803], [9.38, 1.009, 10.198], [0.058, 4.356, 18.76], [0.092, 7.415, 11.377], [8.545, 7.534, 8.189], [7.626, 5.551, 21.991], [6.063, 6.67, 16.937], [2.374, 6.67, 22.287], [2.416, 9.395, 19.581], [3.135, 0.629, 16.29], [9.376, 1.418, 22.288], [0.712, 6.934, 17.989], [7.624, 8.077, 21.798], [2.249, 7.898, 16.046], [4.124, 4.086, 23.387], [4.116, 2.83, 21.804], [5.874, 8.042, 23.75], [2.374, 1.421, 22.289], [1.224, 5.711, 14.428], [5.876, 6.668, 22.282], [4.123, 9.335, 23.385], [2.377, 5.236, 23.817], [7.673, 4.816, 18.712], [2.28, 6.861, 20.158], [0.621, 8.076, 21.801], [7.781, 8.801, 19.671], [4.217, 7.632, 16.352], [2.294, 0.362, 18.056], [5.877, 5.234, 23.811], [0.622, 2.827, 21.806], [6.094, 1.548, 19.955], [7.591, 2.878, 19.614], [5.875, 1.419, 22.287], [9.375, 2.791, 23.759], [2.372, 8.043, 23.757], [5.874, 10.483, 23.814], [2.375, 10.485, 23.815], [4.124, 0.304, 21.995], [7.624, 2.826, 21.803], [1.736, 4.36, 16.78], [9.27, 5.904, 18.299], [7.714, 0.987, 16.504], [0.683, 2.707, 19.779], [4.106, 8.219, 19.652], [5.533, 7.363, 12.289], [5.768, 9.429, 19.956], [0.624, 9.332, 23.386], [7.625, 9.331, 23.384], [9.375, 10.481, 23.815], [3.472, 9.314, 12.883], [5.74, 6.84, 20.066], [4.087, 1.162, 18.622], [0.64, 8.328, 19.704], [9.508, 6.872, 20.121], [7.625, 0.302, 21.997], [2.266, 5.323, 18.464], [5.693, 5.505, 18.599], [9.374, 8.04, 23.753], [4.119, 2.862, 19.699], [2.349, 4.004, 19.934], [7.626, 4.085, 23.384], [5.811, 3.98, 19.992], [9.373, 5.234, 23.813], [5.089, 0.663, 14.493], [0.625, 4.083, 23.39], [2.259, 1.506, 20.162], [5.873, 2.794, 23.755], [9.062, 2.032, 15.191], [0.625, 0.3, 21.996], [0.626, 5.549, 21.997], [2.373, 2.794, 23.76], [9.376, 6.668, 22.284], [4.116, 8.079, 21.801], [9.34, 1.982, 20.223], [4.124, 5.553, 21.996], [7.345, 10.309, 18.187], [9.556, 9.533, 19.938], [10.399, 3.277, 16.69], [9.232, 4.181, 13.628], [7.636, 6.48, 14.562], [9.454, 5.051, 16.433], [7.59, 7.897, 16.004], [2.898, 8.928, 11.28], [0.867, 1.811, 17.92], [9.822, 5.977, 14.338], [9.799, 7.038, 12.715], [4.111, 4.269, 18.184], [4.545, 9.162, 17.754], [5.619, 8.156, 14.938], [2.606, 4.308, 14.691], [5.248, 9.544, 13.423], [9.932, 7.723, 15.808], [3.799, 6.722, 18.164], [5.427, 4.664, 12.445], [5.76, 6.067, 13.788], [5.99, 10.311, 11.758], [8.194, 7.666, 18.01], [5.601, 0.185, 18.629], [3.992, 2.955, 15.386], [7.788, 9.775, 15.492]]}, "structure_after_r2SCAN": {"cell_angstrom": [10.5, 10.5, 29.0], "elements": "O O O O Si O O Si Si Si O O Si O O O O Si Si O O O O O Si Si O Si O O O O O Si Si Si O Si Si Si Si O O O O O O Si O O O O O O O O O O Si Si Si O O Si O O Si O O O Si O O O Hf O O Hf O O O Hf O O Hf O Hf Hf O O O O Hf Hf Hf O O O Hf Hf O O O O O O O Hf Hf Hf Hf O O Hf Hf O O O O Hf O O Hf Hf O Hf O Hf O O O Hf O O O O O O Hf O O O O O Zr O O O Zr Al O Zr O O O O Zr Zr O O O Zr O O Al O O", "tags": "01001011111001110110111010011010100000000111001001101010000100000110111021211212122221222112111221122222221111111222111112112112121212122222121111111111111111111111111", "positions_angstrom": [[6.782, 2.084, 7.422], [0.671, 6.005, 10.528], [2.41, 1.189, 8.22], [6.141, 0.869, 5.183], [0.622, 7.539, 16.633], [6.708, 7.78, 6.451], [6.908, 7.717, 10.19], [10.39, 2.017, 10.871], [10.137, 5.043, 9.718], [4.439, 1.239, 15.809], [2.837, 3.703, 12.62], [4.824, 8.987, 5.304], [7.979, 6.825, 6.869], [4.838, 2.111, 11.897], [5.048, 5.948, 9.782], [0.632, 2.586, 14.652], [10.348, 5.186, 8.105], [2.344, 0.524, 9.665], [8.39, 7.265, 9.767], [9.706, 1.882, 7.825], [1.366, 1.401, 10.571], [8.405, 1.674, 17.543], [8.648, 5.663, 10.028], [5.014, 4.557, 7.62], [5.164, 0.819, 11.031], [10.426, 5.354, 6.489], [1.465, 5.712, 6.037], [9.711, 2.467, 13.804], [2.025, 9.46, 9.319], [2.702, 5.34, 8.315], [10.265, 3.522, 10.296], [10.083, 3.88, 5.933], [0.626, 8.837, 17.627], [9.359, 0.531, 8.659], [7.016, 2.098, 5.81], [4.957, 0.007, 5.911], [5.346, 5.989, 5.361], [6.513, 0.741, 8.28], [1.21, 9.049, 7.943], [5.143, 7.518, 5.971], [9.977, 2.309, 6.279], [9.571, 8.098, 10.501], [1.481, 8.262, 11.708], [10.064, 1.758, 12.419], [9.336, 6.486, 5.994], [7.905, 10.429, 8.298], [3.625, 0.224, 10.65], [2.366, 6.455, 7.188], [0.948, 1.643, 5.944], [5.669, 1.397, 16.946], [5.917, 1.217, 9.678], [7.331, 5.355, 7.058], [3.965, 5.519, 14.87], [8.602, 1.874, 5.47], [3.879, 3.759, 10.092], [1.222, 7.476, 7.733], [6.362, 3.542, 5.41], [3.753, 7.246, 6.834], [2.174, 0.802, 6.624], [5.438, 7.248, 10.667], [5.979, 4.816, 6.339], [10.334, 9.829, 8.218], [5.356, 10.391, 7.509], [4.13, 4.898, 8.936], [1.809, 9.721, 6.596], [4.212, 8.218, 10.443], [4.164, 3.576, 11.718], [3.577, 0.885, 5.803], [9.349, 0.995, 10.179], [-0.067, 3.705, 18.64], [0.22, 7.333, 11.41], [8.545, 7.534, 8.189], [7.523, 4.781, 21.852], [5.91, 6.188, 16.849], [2.271, 5.9, 22.149], [2.291, 8.688, 19.563], [3.212, 0.287, 16.279], [9.273, 0.648, 22.15], [0.58, 6.354, 17.871], [7.521, 7.307, 21.66], [2.071, 7.498, 15.954], [4.021, 3.316, 23.249], [4.013, 2.059, 21.666], [5.771, 7.272, 23.612], [2.271, 0.651, 22.15], [1.075, 5.352, 14.47], [5.773, 5.898, 22.144], [4.02, 8.565, 23.247], [2.274, 4.466, 23.679], [7.558, 4.122, 18.485], [2.168, 6.138, 20.035], [0.518, 7.306, 21.663], [7.672, 7.951, 19.632], [4.012, 7.119, 16.257], [2.286, -0.288, 17.997], [5.774, 4.464, 23.672], [0.519, 2.057, 21.668], [6.163, 0.732, 19.816], [7.508, 2.135, 19.397], [5.772, 0.649, 22.149], [9.272, 2.021, 23.62], [2.269, 7.273, 23.618], [5.771, 9.713, 23.675], [2.272, 9.715, 23.676], [4.021, -0.466, 21.856], [7.521, 2.056, 21.664], [1.636, 3.795, 16.666], [9.15, 5.237, 18.12], [7.372, 0.554, 16.128], [0.565, 2.01, 19.619], [3.956, 7.512, 19.537], [5.64, 7.243, 12.338], [5.725, 8.657, 19.779], [0.521, 8.562, 23.247], [7.522, 8.561, 23.245], [9.272, 9.711, 23.677], [3.74, 9.297, 13.048], [5.634, 6.09, 19.923], [4.043, 0.451, 18.69], [0.497, 7.692, 19.606], [9.333, 6.204, 19.998], [7.522, -0.468, 21.858], [2.146, 4.671, 18.376], [5.612, 4.839, 18.392], [9.271, 7.27, 23.615], [4.034, 2.232, 19.571], [2.24, 3.284, 19.808], [7.523, 3.315, 23.245], [5.739, 3.246, 19.814], [9.271, 4.464, 23.674], [5.463, 0.473, 14.75], [0.522, 3.313, 23.252], [2.084, 0.751, 20.007], [5.77, 2.024, 23.617], [8.866, 1.66, 14.98], [0.522, -0.47, 21.857], [0.524, 4.779, 21.858], [2.27, 2.023, 23.622], [9.274, 5.898, 22.145], [4.013, 7.309, 21.662], [9.241, 1.276, 20.071], [4.021, 4.783, 21.857], [7.007, 9.478, 17.583], [9.361, 8.849, 19.832], [10.292, 2.647, 16.562], [9.078, 3.903, 13.502], [7.534, 6.183, 14.576], [9.393, 4.46, 16.286], [7.425, 7.632, 16.031], [3.045, 8.914, 11.484], [0.853, 1.21, 17.744], [9.685, 5.672, 14.258], [9.919, 6.855, 12.722], [3.979, 3.659, 18.08], [4.216, 8.628, 17.719], [5.446, 7.795, 14.967], [2.446, 3.934, 14.598], [5.561, 9.352, 13.521], [9.748, 7.319, 15.788], [3.643, 6.103, 18.011], [5.3, 4.558, 12.365], [5.675, 5.838, 13.787], [6.048, 10.258, 11.823], [8.093, 6.998, 17.91], [5.523, -0.535, 18.541], [3.919, 2.617, 15.211], [7.574, 9.359, 15.011]]}, "run_times": ["melt and quench of 2 cells with the learned potential PET-MAD, 64 runs (167 atoms): 2,811 to 7,148 s each on 4 vCPUs (AMD EPYC, Intel Xeon).", "r²SCAN relaxation, 128 runs (167 atoms): 130 to 963 s each on 16 vCPUs (AMD EPYC, Intel Xeon).", "HSE06 single point, 4 runs (167 atoms): 444 to 1,041 s each on 16 vCPUs (AMD EPYC, Intel Xeon)."]}